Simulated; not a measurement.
{"material": "amorphous InLaO₃ on 4H-SiC", "family": "amorphous insulators on GaN and silicon carbide", "design": {"channel": "4H-SiC", "host": "La", "guest": "In", "share": 0.5, "nitrogen": 0}, "what": "one cell of amorphous InLaO₃", "formula": "In20La20O60", "method": "Quenched from the melt with the learned potential PET-MAD, which also gave the vibrations, and relaxed with its cell in r²SCAN (our DFT code). The gap with vibrations is from one snapshot, so its difference from the gap at rest is noisy. A gap is at Γ. It passes over one filled level for every 20 anions, and up to as many empty ones that are spread over fewer than ten atoms. The optical permittivity is from r²SCAN in VASP.", "check_against_measurements": {"summary": "Barriers for holes were compared with 18 photoemission values from three groups, mostly of simple oxides on GaN. A change of insulator within one group's values was 0.63 eV off, against 1.03 eV for predicting no change, but among the metal oxides alone it was hardly better than predicting no change. Barriers for electrons failed the same check (1.6 eV off, no better than no change), and oxynitrides, the interface's own dipole and the other properties are unchecked.", "properties": {"barrier for holes": {"bar": "missed, with an error in a change of 0.63 eV, where 0.5 was allowed and predicting no change gives 1.03", "least_change_taken_as_resolved": "0.65 eV"}}, "failed": {"barrier for electrons": "an error in a change of 1.63 eV, against a bar of 0.50 and 1.60 for predicting no change"}}, "known_limit": "Against 12 measured cases on GaN and SiC, ten of this method's conduction edges were within about 0.8 eV, as often high as low. MgO's was about 3 eV too low, and that of an oxide of Al and Ti 1.5 eV too high. So a change in the barrier for electrons between insulators was no better than predicting none.", "caveats": ["By our own rule, a cell is partly crystallised if its cations' strongest Bragg peak is over half a perfect crystal's. Glassy ones have 0.15 to 0.4 of it, and some lie between.", "The hybrid's gaps of these glasses can miss those of real films by about 2 eV either way. Silica's is 9.9 eV against a measured 8.9 (Afanas'ev and Stesmans, 2000), and MgO's barriers on GaN are 2.3 eV for holes and 0.1 for electrons, against a measured 1.2 and 2.8 (Supardan and colleagues, 2019)."], "quench_ps": 14.1, "partly_crystallised": false, "density_g_cm3": 6.395, "optical_permittivity_zz": 4.23, "gap_ev": {"r2scan": 2.574, "hse06": 3.52, "dielectric_dependent_pbe0": 4.131, "dielectric_dependent_pbe0_with_vibrations": 3.814}, "cations": {"In": {"anions_around": 5.1, "median_bond_angstrom": 2.142}, "La": {"anions_around": 6.9, "median_bond_angstrom": 2.5}}, "largest_force_left_ev_angstrom": 0.028, "structure_from_learned_potential": {"lattice_angstrom": [[11.645, 0.0, 0.0], [0.0, 11.645, 0.0], [0.0, 0.0, 11.645]], "sites_fractional": [["In", 0.7012, 0.3055, 0.4744], ["O", 0.6507, 0.5982, 0.9371], ["O", 0.69, 0.6305, 0.6002], ["La", 0.1431, 0.6746, 0.4732], ["In", 0.9784, 0.955, 0.5213], ["La", 0.5525, 0.476, 0.2578], ["La", 0.4964, 0.638, 0.514], ["In", 0.0006, 0.6489, 0.7453], ["O", 0.9728, 0.5918, 0.5764], ["O", 0.2721, 0.7184, 0.0363], ["O", 0.9823, 0.4542, 0.0207], ["In", 0.4307, 0.4353, 0.9941], ["O", 0.4401, 0.1307, 0.8388], ["La", 0.1652, 0.5706, 0.9666], ["O", 0.5371, 0.3127, 0.0924], ["La", 0.9693, 0.8162, 0.1999], ["In", 0.184, 0.9587, 0.3377], ["O", 0.3551, 0.5535, 0.8721], ["In", 0.2996, 0.536, 0.6979], ["La", 0.0483, 0.3925, 0.6101], ["O", 0.3893, 0.8654, 0.8429], ["O", 0.7788, 0.3611, 0.8902], ["La", 0.2468, 0.4138, 0.3538], ["O", 0.6116, 0.1889, 0.5847], ["La", 0.9573, 0.493, 0.2289], ["In", 0.9959, 0.9007, 0.8472], ["O", 0.4304, 0.8613, 0.1216], ["O", 0.3701, 0.0167, 0.6222], ["La", 0.2621, 0.936, 0.0237], ["In", 0.4347, 0.9395, 0.4677], ["In", 0.2332, 0.1346, 0.5456], ["O", 0.2407, 0.2415, 0.693], ["La", 0.5311, 0.9776, 0.7625], ["O", 0.9411, 0.4081, 0.4111], ["In", 0.8193, 0.534, 0.4935], ["In", 0.9433, 0.2935, 0.9419], ["O", 0.0987, 0.7458, 0.8599], ["In", 0.8027, 0.5047, 0.0016], ["O", 0.8123, 0.8585, 0.447], ["O", 0.9576, 0.8992, 0.0292], ["In", 0.5913, 0.92, 0.1556], ["O", 0.2911, 0.1146, 0.1277], ["O", 0.5421, 0.9863, 0.3284], ["O", 0.1408, 0.2682, 0.4702], ["O", 0.1379, 0.5981, 0.2849], ["La", 0.2383, 0.8693, 0.7082], ["La", 0.7125, 0.0352, 0.4348], ["O", 0.8121, 0.8653, 0.8308], ["O", 0.8609, 0.6347, 0.3424], ["O", 0.6152, 0.0961, 0.0952], ["O", 0.761, 0.8908, 0.211], ["O", 0.6795, 0.1072, 0.8441], ["La", 0.8111, 0.1807, 0.7051], ["O", 0.2114, 0.4895, 0.5387], ["O", 0.3099, 0.6989, 0.6209], ["La", 0.4419, 0.2689, 0.6889], ["In", 0.1881, 0.2552, 0.1011], ["O", 0.109, 0.0348, 0.6233], ["O", 0.791, 0.3889, 0.6186], ["O", 0.3081, 0.8272, 0.4073], ["O", 0.312, 0.0738, 0.3946], ["O", 0.9847, 0.2787, 0.7578], ["O", 0.0603, 0.8391, 0.4072], ["O", 0.5694, 0.6942, 0.3254], ["O", 0.8251, 0.0062, 0.6095], ["O", 0.3843, 0.5653, 0.3653], ["La", 0.7995, 0.0207, 0.9907], ["O", 0.6523, 0.2216, 0.3168], ["In", 0.7311, 0.7526, 0.328], ["In", 0.5637, 0.2023, 0.9459], ["O", 0.2705, 0.4104, 0.0724], ["In", 0.7731, 0.7407, 0.9512], ["O", 0.417, 0.3304, 0.3207], ["In", 0.1097, 0.1466, 0.7904], ["O", 0.8435, 0.6152, 0.8218], ["O", 0.7557, 0.4353, 0.1656], ["O", 0.5789, 0.8841, 0.5715], ["La", 0.7794, 0.8048, 0.6404], ["O", 0.1629, 0.9847, 0.8542], ["O", 0.1671, 0.8706, 0.1876], ["La", 0.4518, 0.1592, 0.2446], ["O", 0.6361, 0.8563, 0.9866], ["O", 0.4606, 0.5747, 0.1094], ["O", 0.0283, 0.0548, 0.3656], ["O", 0.9347, 0.0751, 0.8406], ["La", 0.4684, 0.7147, 0.9597], ["O", 0.1056, 0.2221, 0.954], ["O", 0.5222, 0.3571, 0.8549], ["In", 0.7161, 0.2597, 0.1558], ["O", 0.129, 0.5174, 0.7675], ["O", 0.0012, 0.8238, 0.6637], ["In", 0.9937, 0.2304, 0.3711], ["O", 0.8584, 0.1975, 0.0753], ["O", 0.8662, 0.6633, 0.086], ["O", 0.8446, 0.1901, 0.4669], ["La", 0.6743, 0.4882, 0.7572], ["O", 0.0837, 0.3149, 0.2342], ["O", 0.4643, 0.474, 0.6445], ["La", 0.333, 0.7096, 0.2288], ["O", 0.6572, 0.4709, 0.4276]]}, "structure_after_r2scan": {"lattice_angstrom": [[11.118, 0.048, 0.164], [0.048, 12.053, 0.357], [0.164, 0.357, 11.706]], "sites_fractional": [["In", 0.6939, 0.308, 0.4742], ["O", 0.6202, 0.5605, 0.9368], ["O", 0.69, 0.6179, 0.6014], ["La", 0.146, 0.6632, 0.4581], ["In", 0.9651, 0.9219, 0.5293], ["La", 0.5563, 0.493, 0.2541], ["La", 0.4881, 0.6355, 0.5134], ["In", 0.9967, 0.6426, 0.7423], ["O", 0.981, 0.5872, 0.5787], ["O", 0.2692, 0.7475, 0.0303], ["O", 0.9947, 0.4561, 0.0222], ["In", 0.4572, 0.4589, 0.9864], ["O", 0.4195, 0.1165, 0.8538], ["La", 0.1758, 0.5897, 0.9738], ["O", 0.5434, 0.3194, 0.0972], ["La", 0.9927, 0.7974, 0.1862], ["In", 0.1688, 0.9587, 0.3407], ["O", 0.3643, 0.5826, 0.8655], ["In", 0.2924, 0.5349, 0.7081], ["La", 0.0467, 0.3833, 0.617], ["O", 0.4104, 0.8791, 0.8465], ["O", 0.7872, 0.3792, 0.8989], ["La", 0.2493, 0.4106, 0.3643], ["O", 0.6015, 0.2149, 0.6068], ["La", 0.96, 0.4979, 0.2229], ["In", 0.0101, 0.8905, 0.8261], ["O", 0.4332, 0.8841, 0.1232], ["O", 0.3878, 0.0234, 0.6093], ["La", 0.2899, 0.9705, 0.0091], ["In", 0.4346, 0.9308, 0.4615], ["In", 0.2319, 0.1129, 0.5482], ["O", 0.2244, 0.2166, 0.691], ["La", 0.5462, 0.9994, 0.756], ["O", 0.9731, 0.4182, 0.4121], ["In", 0.8241, 0.5331, 0.4944], ["In", 0.9554, 0.3115, 0.944], ["O", 0.1174, 0.7413, 0.8259], ["In", 0.8041, 0.5202, 0.9939], ["O", 0.7938, 0.8494, 0.4626], ["O", 0.9278, 0.8742, 0.9905], ["In", 0.6013, 0.9203, 0.1726], ["O", 0.3477, 0.1523, 0.0958], ["O", 0.5634, 0.9886, 0.3399], ["O", 0.1488, 0.2549, 0.4776], ["O", 0.1226, 0.6335, 0.2455], ["La", 0.2754, 0.851, 0.7058], ["La", 0.7663, 0.043, 0.391], ["O", 0.6816, 0.857, 0.8386], ["O", 0.8654, 0.6356, 0.3405], ["O", 0.6177, 0.0908, 0.1027], ["O", 0.7887, 0.9053, 0.2248], ["O", 0.6768, 0.1241, 0.857], ["La", 0.8082, 0.1732, 0.693], ["O", 0.22, 0.4707, 0.5508], ["O", 0.2876, 0.6856, 0.6093], ["La", 0.4248, 0.2733, 0.6989], ["In", 0.2085, 0.2698, 0.0898], ["O", 0.1301, 0.9717, 0.5921], ["O", 0.8, 0.3876, 0.6178], ["O", 0.3027, 0.8298, 0.3976], ["O", 0.3059, 0.0685, 0.3837], ["O", 0.9799, 0.2663, 0.7718], ["O", 0.0474, 0.8272, 0.3978], ["O", 0.5673, 0.699, 0.3267], ["O", 0.7994, 0.0077, 0.5968], ["O", 0.3577, 0.5769, 0.3672], ["La", 0.8071, 0.0432, 0.9911], ["O", 0.671, 0.223, 0.3142], ["In", 0.7369, 0.7581, 0.3317], ["In", 0.5234, 0.193, 0.9698], ["O", 0.2788, 0.4209, 0.043], ["In", 0.7894, 0.7612, 0.9606], ["O", 0.4286, 0.3382, 0.3304], ["In", 0.108, 0.1377, 0.8107], ["O", 0.8332, 0.6376, 0.8362], ["O", 0.7575, 0.446, 0.1643], ["O", 0.522, 0.8249, 0.5868], ["La", 0.731, 0.7951, 0.6524], ["O", 0.1721, 0.9758, 0.8416], ["O", 0.1588, 0.9142, 0.173], ["La", 0.4638, 0.1667, 0.2605], ["O", 0.6499, 0.7855, 0.0745], ["O", 0.4444, 0.5848, 0.1155], ["O", 0.0025, 0.0543, 0.374], ["O", 0.9334, 0.052, 0.819], ["La", 0.4876, 0.7292, 0.9602], ["O", 0.1052, 0.2005, 0.9722], ["O", 0.5046, 0.3431, 0.8608], ["In", 0.7201, 0.2788, 0.144], ["O", 0.118, 0.506, 0.7813], ["O", 0.9452, 0.8137, 0.6805], ["In", 0.0055, 0.2336, 0.3726], ["O", 0.8651, 0.2027, 0.0739], ["O", 0.8898, 0.6545, 0.0809], ["O", 0.8505, 0.2072, 0.476], ["La", 0.6641, 0.4717, 0.7576], ["O", 0.1042, 0.3137, 0.2329], ["O", 0.4627, 0.4711, 0.6544], ["La", 0.3346, 0.7268, 0.2198], ["O", 0.6606, 0.4708, 0.4245]]}, "run_times": ["r²SCAN and HSE06 on the channel's crystal in our DFT code (8 atoms): 8 s on 16 vCPUs (Intel Xeon).", "melt, quench and vibrations of the glass with PET-MAD, 6 runs (100 atoms): 862 to 1,964 s each on 4 vCPUs (AMD EPYC, Intel Xeon).", "r²SCAN relaxation of the glass in our DFT code, 6 runs (100 atoms): 172 to 938 s each on 16 vCPUs (AMD EPYC, Intel Xeon).", "levels of the glass in our DFT code, once with HSE06 and twice with dielectric-dependent PBE0, 6 runs (100 atoms): 306 to 519 s each on 16 vCPUs (AMD EPYC, Intel Xeon).", "melt and quench of the insulator on the channel with PET-MAD, 10 runs (275 atoms): 646 to 1,618 s each on 16 vCPUs (AMD EPYC, Intel Xeon).", "r²SCAN relaxation of the stack in our DFT code, 10 runs (371 atoms): 220 to 592 s each on 16 vCPUs (AMD EPYC, Intel Xeon)."]}